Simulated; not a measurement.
{"formula": "Mg3Au2Bi", "space_group": "P4/mmm", "property": "relaxed structure and formation energy", "method": {"name": "r²SCAN", "program": "dft", "known_error": "On alloys and other crystals with few anions or none in our tests, it missed measured formation enthalpies by 0.05 eV per atom and volumes by 1.5% on average. Its competing phases and elements may have used any of our builds. Put on one zero, their energies agreed within 0.13 meV per atom in nine of ten, but about one magnetic run in fifty ended in another state."}, "notes": ["A learned potential took the relaxation's first steps, and DFT finished it. No distortion of lower symmetry was looked for, except any that an order of spins or orbitals brings, so the crystal may be unstable against one.", "The values with spin–orbit coupling rest on a further run, with no atom moved. All the others leave it out.", "The hull is built from a list of measured and predicted phases of these elements, in the same method. Most of those were relaxed by a learned potential and then loosely by DFT, which in a few left the potential's cell as it was.", "In our tests the cohesive energies of 22 transition metals missed by 0.4 eV per atom on average, and a compound carries its elements' errors in proportion.", "Without spin–orbit coupling, which lowers free atoms of Tl, Pb, Bi and Po, the cohesive energy is too high.", "The states at the Fermi level are averaged over about 0.1 eV.", "A label such as Mg1 counts that element's sites, in the structure's order.", "The formation energy is relative to hcp Mg, fcc Au and rhombohedral Bi.", "Our list of phases has no other structure of this formula, so none was compared."], "structure": {"cell": {"a": 3.326, "c": 11.161}, "sites": [["Mg", "1a", 0, 0, 0], ["Mg", "2g", 0, 0, 0.2826], ["Au", "2h", 0.5, 0.5, 0.1432], ["Bi", "1d", 0.5, 0.5, 0.5]], "relaxed_in": "r²SCAN", "before_relaxation": {"source": "a calculated one from the Alexandria database", "space_group": "P4/mmm", "cell": {"a": 3.373, "c": 11.127}, "sites": [["Mg", "1a", 0, 0, 0], ["Mg", "2g", 0, 0, 0.2845], ["Au", "2h", 0.5, 0.5, 0.1445], ["Bi", "1d", 0.5, 0.5, 0.5]]}}, "values": {"formation_energy_eV_per_atom": -0.435, "energy_above_hull_meV_per_atom": 62, "cohesive_energy_eV_per_atom": 2.81, "band_gap_eV": 0.0, "states_at_fermi_level_per_eV_per_atom": 0.3, "unenhanced_sommerfeld_coefficient_mJ_per_K2_per_mol_of_atoms": 0.71, "density_g_per_cm3": 9.09, "volume_Å3_per_atom": 20.57, "magnetic_order": "none", "formation_energy_with_spin_orbit_eV_per_atom": -0.433, "band_gap_with_spin_orbit_eV": 0.0, "states_at_fermi_level_with_spin_orbit_per_eV_per_atom": 0.31, "dimensions_of_bonding": 3, "is_polar": false, "nearest_neighbours_Å": {"Mg–Au": 2.82, "Bi–Bi": 3.33}, "neighbours": {"Mg1": "8 Au at 2.84 Å and 6 Mg (2 at 3.15 and 4 at 3.33 Å)", "Mg2": "4 Au at 2.82 Å, 5 Mg (1 at 3.15 and 4 at 3.33 Å) and 4 Bi at 3.38 Å", "Au": "8 Mg (4 at 2.82 and 4 at 2.84 Å) and 1 Au at 3.20 Å", "Bi": "4 Bi at 3.33 Å and 8 Mg at 3.38 Å"}, "shortest_distances_of_other_pairs_Å": {"Au–Bi": 3.98}, "lowest_mixture_of_other_formulas": [{"formula": "MgAu", "space_group": "Pm-3m", "share_of_atoms": 0.667, "formation_energy_eV_per_atom": -0.61, "structure_is_from": "the Materials Project"}, {"formula": "Mg3Bi2", "space_group": "Ia-3", "share_of_atoms": 0.278, "formation_energy_eV_per_atom": -0.324, "structure_is_from": "the Materials Project"}, {"formula": "Bi", "share_of_atoms": 0.056}], "energy_above_that_mixture_meV_per_atom": 62}, "notes_on_the_results": {"notes": ["The relaxed crystal is itself among the listed phases, one from Alexandria.", "No lower state came from starting with parallel spins."]}, "run_times": {"relaxation_and_ground_state": ["The learned potential PET-MAD, first guess at the structure, which DFT may not use (6 atoms): 16 s on 4 vCPUs (AMD EPYC).", "r²SCAN single point, 4 runs (6 atoms): from 5 s (256 k-points, light settings) to 8 s (256 k-points, spin-polarised, light settings) on 4 vCPUs (AMD EPYC), summing to 28 s.", "r²SCAN relaxation (6 atoms, 324 k-points, 6 steps): 16 s on 4 vCPUs (AMD EPYC).", "r²SCAN relaxation (6 atoms, 726 k-points, 6 steps): 10 s on 16 vCPUs (AMD EPYC).", "r²SCAN single point with band energies (6 atoms, 392 k-points, bands at 164 k-points): 20 s on 4 vCPUs (AMD EPYC).", "r²SCAN single point with density of states (6 atoms, 144 k-points, 1,152-point k-mesh for the density of states): 15 s on 4 vCPUs (AMD EPYC).", "r²SCAN+SOC single point with density of states (6 atoms, 144 k-points, 1,152-point k-mesh for the density of states): 15 s on 16 vCPUs (AMD EPYC).", "Together these used 13 vCPU-minutes."]}}